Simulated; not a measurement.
{"formula": "SrMg3TiN4", "space_group": "I4_1/a", "property": "point defect", "of": {"defect": "Li on Sr's site"}, "method": {"name": "HSE06 supercell at one k-point, with the atoms held where r²SCAN left them after a search in PBEsol, and corrected for its size", "program": "VASP 6.6.1, with our DFT code for the band gap and the permittivities, and pydefect 0.10.1 for the correction", "known_error": "Only two deep acceptors' levels were checked, which were 0.06 and 0.13 eV deeper than measured; it binds localised holes less deeply than our study in r²SCAN, by up to 2 eV in the widest gaps."}, "notes": ["Charges from +1 to −1 were calculated, in a supercell of 72 atoms whose images lie 10.8 Å apart. There, at one mean-value k-point, away from Γ, VASP relaxed ten defect structures with PBEsol, and then, with r²SCAN, the best at each charge that the defect held. A relaxation stops, often at its first step in the second functional, once it is predicted to gain under 4 meV more in the first or 8 meV in the second, and that gain is counted. One that runs out of steps may have up to 50 meV left. The size correction (after Kumagai and Oba) uses a static permittivity of 15 to 22 by axis.", "Only the nearest neighbours are listed, so longer bonds may be left out.", "The remaining notes are on the crystal's structure and ground state.", "The gap in r²SCAN is typically 20 to 30% too narrow, by our tests."], "caution": "Some of these results are doubtful; see the notes after them.", "structure": {"origin_choice": 2, "cell": {"a": 11.845, "c": 13.731}, "sites": [["Sr", "16f", 0.2446, 0.0042, 0.3155], ["Mg", "16f", 0.0158, 0.4021, 0.8177], ["Mg", "16f", 0.023, 0.4083, 0.5596], ["Mg", "16f", 0.0237, 0.4078, 0.0626], ["Ti", "16f", 0.0273, 0.4205, 0.31], ["N", "16f", 0.0631, 0.0862, 0.4276], ["N", "16f", 0.0657, 0.0787, 0.1943], ["N", "16f", 0.0758, 0.0759, 0.6864], ["N", "16f", 0.0848, 0.0837, 0.9422]], "relaxed_in": "r²SCAN", "starting_structure": "a guess, made by putting other elements into another crystal's structure, and relaxing or resizing it with learned potentials"}, "values": {"host_band_gap_eV": 3.59, "stable_charges": [0, -1], "further_charges_may_be_stable": true, "transition_levels": [{"charges": "0/-1", "above_valence_band_eV": 0.32, "below_conduction_band_eV": 3.28}]}, "ground_state": {"method": "r²SCAN", "program": "our DFT code", "energy_above_hull_meV_per_atom": 0, "magnetic_order": "none"}, "notes_on_the_results": {"notes": ["VASP then ran HSE06 on two of the defect's structures and on the perfect cell, with the atoms held. Those are the states that were stable in r²SCAN or might become so, and the hybrid hasn't tested any other charge. The valence-band top is the perfect cell's highest level, moved by r²SCAN's step from its k-point to the true top, and the gap of 3.6 eV is HSE06's by our DFT code.", "As the Fermi level rises through the gap, the defect's charge goes from 0 to −1. (0/−1) lies 0.32 eV above the valence-band top and 3.28 eV below the conduction-band bottom. No positive state was found to be stable in the gap (but no starting structure put a second hole into the first one's distortion).", "Counting from the valence-band top, the study from r²SCAN's energies, in the same gap, has (0/−1) at 0.45 eV. That study's energy at a charge of 0 isn't plain r²SCAN's, whose self-interaction tends to spread a carrier. The trapped hole's energy is taken from its orbital, as calculated in the same structure without that carrier.", "At a charge of −1, it has 4 N at 2.34 to 2.92 Å, 2 Mg at 2.76 to 3.22 Å and 2 Ti at 3.09 to 3.16 Å, where Sr had 8 N at 2.76 to 3.10 Å, 3 Mg at 3.34 Å and 3 Ti at 3.34 Å (of which 2 Mg are now 3.53 to 3.61 Å away, 1 Ti is now 3.81 Å away and 4 N are now 3.02 to 3.71 Å away), and lies 0.6 Å off the site. At a charge of 0, with one unpaired electron and 54% of the atoms' spin on two N, it has 5 N at 2.38 to 3.00 Å, 3 Mg at 2.89 to 3.26 Å and 2 Ti at 3.05 to 3.47 Å, where Sr had 8 N at 2.76 to 3.10 Å, 3 Mg at 3.34 Å and 3 Ti at 3.34 Å (of which 1 Mg is now 3.67 Å away, 1 Ti is now 3.62 Å away and 3 N are now 3.14 to 3.71 Å away), and lies 0.6 Å off the site.", "With self-interaction taken out, the study in r²SCAN traps a hole 0.45 eV from the valence-band top, at a charge of 0. Methods can differ by half an eV or more on such a carrier, even on one structure.", "HSE06 often makes so wide a gap too narrow, by a few tenths of an eV or, in the widest, by over 2 eV, so levels may lie further from one edge or both than is given, and one just inside the true gap may be missed."]}, "run_times": {"this_property": ["Our DFT code, r²SCAN single point (72 atoms, 16 k-points): 14 s on 16 vCPUs (Intel Xeon).", "Our DFT code, HSE06 single point with band energies (72 atoms, 2×2×2 k-mesh, bands at 2 k-points): 4.5 min on 32 vCPUs (Intel Xeon).", "Our DFT code, r²SCAN single point with band energies (72 atoms, 3×3×3 k-mesh, bands at 4 k-points): 13 s on 16 vCPUs (AMD EPYC).", "Our DFT code, r²SCAN DFPT Γ-point phonons, permittivity and Born charges with their ground state (72 atoms, 16 k-points, further k-points of its own for the field's response): 10 min on 16 vCPUs (Intel Xeon).", "pydefect, finite-size charge corrections, 21 runs: 2 to 4 s each on 4 vCPUs, summing to 47 s.", "Its runs, timed or not, include those on the perfect crystal, and the semilocal search for the defect's structures."]}}